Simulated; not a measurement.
{"formula": "C6H9Cl3N2O5Sn", "space_group": "P-1", "property": "band gap", "method": {"name": "HSE06, without phonons or spin–orbit coupling, but for the values that name the coupling", "program": "dft", "known_error": "In our tests on crystals of molecules or rare-gas atoms, HSE06's gap was 2 to 4.6 eV narrower than our G₀W₀'s and 3.8 narrower than one measured band gap, though 0.3 above one edge of absorption."}, "notes": ["The change that spin–orbit coupling makes to the gap is from HSE06 made self-consistent with it.", "If this is a halide perovskite, its gap with the coupling is far too narrow: in our tests by 0.5 eV with germanium, and in static cubic cells by 1.1 to 2.1 with tin and 1.5 with lead.", "Coordinates of k are in the reciprocal axes of the conventional cell."], "values": {"band_gap_eV": 4.08, "gap_type": "direct", "valence_top_at": "Γ", "conduction_bottom_at": "Γ", "least_direct_gap_eV": 4.08, "band_gap_with_spin_orbit_eV": 4.08, "least_direct_gap_with_spin_orbit_eV": 4.08}, "structure": {"cell": {"a": 7.348, "b": 7.945, "c": 11.236, "alpha": 81.25, "beta": 83.23, "gamma": 86.16}, "sites": [["N", "2i", 0.1964, 0.3231, 0.426], ["N", "2i", 0.2364, 0.5768, 0.3356], ["H", "2i", 0.0467, 0.4009, 0.1744], ["H", "2i", 0.1421, 0.2139, 0.8569], ["H", "2i", 0.2028, 0.2255, 0.2087], ["H", "2i", 0.1767, 0.1964, 0.4405], ["H", "2i", 0.2581, 0.6741, 0.2659], ["H", "2i", 0.2272, 0.3637, 0.6074], ["H", "2i", 0.2797, 0.6931, 0.4903], ["H", "2i", 0.2849, 0.4219, 0.1311], ["H", "2i", 0.3707, 0.2196, 0.8542], ["Sn", "2i", 0.3035, 0.9301, 0.7729], ["C", "2i", 0.1587, 0.8039, 0.0183], ["C", "2i", 0.1834, 0.3634, 0.2011], ["C", "2i", 0.2043, 0.4197, 0.3176], ["C", "2i", 0.226, 0.4184, 0.5138], ["C", "2i", 0.2516, 0.5795, 0.4561], ["C", "2i", 0.3694, 0.8033, 0.0196], ["O", "2i", 0.0665, 0.745, 0.1121], ["O", "2i", 0.0967, 0.8681, 0.9187], ["O", "2i", 0.2665, 0.1813, 0.8163], ["O", "2i", 0.4345, 0.7405, 0.1134], ["O", "2i", 0.4603, 0.871, 0.9221], ["Cl", "2i", 0.0732, 0.0043, 0.6387], ["Cl", "2i", 0.3396, 0.6359, 0.7448], ["Cl", "2i", 0.431, 0.9728, 0.3529]], "relaxed_in": "r²SCAN+rVV10", "starting_structure": "a measured one from the Crystallography Open Database"}, "ground_state": {"method": "r²SCAN+rVV10", "program": "dft", "energy_above_hull_meV_per_atom": 133, "band_gap_eV": 3.26, "band_gap_with_spin_orbit_eV": 3.27, "magnetic_order": "none"}, "notes_on_the_results": {"notes": ["The valence bands are as high at the zone-boundary point k = (0, 0.5, 0), to within 0.01 eV."]}, "run_times": {"this_property": ["HSE06 single point with band energies (52 atoms, 12 k-points, bands at 6 k-points): 32 s on 32 vCPUs (Intel Xeon).", "HSE06 single point (52 atoms, 8 k-points): 33 s on 16 vCPUs (Intel Xeon).", "HSE06+SOC single point (52 atoms, 8 k-points): 2.7 min on 32 vCPUs (Intel Xeon).", "Together these used 1.9 vCPU-hours."]}}